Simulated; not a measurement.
{"formula": "AgInCr4Se8", "space_group": "F-43m", "property": "lattice thermal conductivity", "of": {"temperature_K": 600}, "method": {"name": "the phonons' Boltzmann equation with three-phonon, four-phonon and isotope scattering but none by spins, and wave-like tunnelling between branches, on forces from r²SCAN", "program": "The DFT code, phono3py 4.13 and FourPhonon 1.3, with our own scripts for the force constants", "known_error": "In our test of r²SCAN near 300 K on 44 crystals that are bonded in three dimensions, it lay typically 13% above single crystals' measured values and 50% above polycrystals', and one in ten was off by a factor of 2. None of those was a metal or a magnet, or held hydrogen."}, "notes": ["The crystal is taken as perfectly ordered, and any mixing of its elements on one kind of site, as in a solid solution, would usually lower the conductivity, and greatly if their masses differ widely.", "The conductivity is a mean over directions, for the perfect lattice as it is at 0 K, whether or not that survives to this temperature.", "The forces are those of the ferromagnetic state that was calculated, at 0 K. Heat that the spins carry is left out, and so is their scattering of phonons. That scattering would lower the lattice's part, above all where the spins are disordered. In our test at 300 K, MnF₂, MnO and MnTe, and NiO and Fe₂O₃ with a U, came out at 0.7 to 1.4 times their measured conductivities, but Cr₂O₃ at 3.4 times.", "The strongest bonds set the cubic forces' share, which says little of a loosely held atom.", "The carriers' medians are weighted by the heat that each mode carries, and that of the free path needn't be the product of the other two. These medians follow whichever modes still carry the heat, so more scattering can raise them.", "Branches are counted from the lowest at each wavevector.", "The phonons' mesh has 729 wavevectors, and a listed mode's share of the heat is that of all its equivalent wavevectors together. The modes nearest Γ also stand for the longer waves that the mesh misses, so their shares, and those of the lowest frequencies, depend on the mesh.", "Tunnelling between branches is in the conductivity, and is left out of the shares of the heat and of the medians.", "An element's sites are numbered in the order in which the structure lists them.", "The heat capacity and the diffusivity too are the vibrations' alone.", "Wavevectors q are in the reciprocal axes of the conventional cell.", "The remaining notes are on the crystal's structure and ground state.", "r²SCAN can choose the wrong magnetic order, or give one to a crystal that really has none."], "caution": "Some of these results are doubtful; see the notes after them.", "values": {"conductivity_W_per_m_K": 2.7, "isotopically_pure_conductivity_W_per_m_K": 2.7, "conductivity_in_100_nm_grains_W_per_m_K": 1.7, "frequency_below_which_heat_is_carried_in_100_nm_grains_cm-1": {"50%": 45, "90%": 111}, "percent_of_heat_by_the_lowest_three_branches_in_100_nm_grains": 73, "lattice_thermal_diffusivity_mm2_per_s": 1.5, "isochoric_heat_capacity_MJ_per_m3_K": 1.82, "heat_carriers": {"median_free_path_nm": 56, "median_speed_km_per_s": 2.1, "median_lifetime_ps": 20, "percent_of_heat_capacity_that_carries_half_the_heat": 0.54}, "frequency_below_which_heat_is_carried_cm-1": {"50%": 32, "90%": 99}, "percent_of_heat_by_frequency_cm-1": {"0 to 20": 21, "20 to 40": 39, "40 to 60": 21, "60 to 80": 5, "80 to 100": 5, "100 to 120": 5, "120 to 140": 3, "over 140": 2}, "percent_of_heat_by_branch": {"1": 27, "2": 29, "3": 28, "4": 1, "5": 0, "6": 0, "7 to 42": 15}, "modes_that_carry_the_most_heat": [{"branch": 3, "at": "q = (1/9, 1/9, 1/9)", "equivalent_wavevectors": 8, "frequency_cm-1": 27, "speed_km_per_s": 4.5, "lifetime_ps": 43, "percent_of_heat": 9.2}, {"branch": 2, "at": "q = (1/9, 1/9, 1/9)", "equivalent_wavevectors": 8, "frequency_cm-1": 12, "speed_km_per_s": 2.0, "lifetime_ps": 120, "percent_of_heat": 5.3}, {"branch": 1, "at": "q = (1/9, 1/9, 1/9)", "equivalent_wavevectors": 8, "frequency_cm-1": 12, "speed_km_per_s": 2.0, "lifetime_ps": 120, "percent_of_heat": 5.3}, {"branch": 3, "at": "q = (1/3, 1/9, 1/9)", "equivalent_wavevectors": 24, "frequency_cm-1": 48, "speed_km_per_s": 3.9, "lifetime_ps": 14, "percent_of_heat": 4.9}, {"branch": 3, "at": "q = (2/9, 0, 0)", "equivalent_wavevectors": 6, "frequency_cm-1": 28, "speed_km_per_s": 4.1, "lifetime_ps": 36, "percent_of_heat": 4.5}, {"branch": 3, "at": "q = (2/9, 2/9, 0)", "equivalent_wavevectors": 12, "frequency_cm-1": 42, "speed_km_per_s": 4.0, "lifetime_ps": 20, "percent_of_heat": 4.0}, {"branch": 2, "at": "q = (2/9, 0, 0)", "equivalent_wavevectors": 6, "frequency_cm-1": 17, "speed_km_per_s": 2.4, "lifetime_ps": 93, "percent_of_heat": 4.0}, {"branch": 1, "at": "q = (2/9, 0, 0)", "equivalent_wavevectors": 6, "frequency_cm-1": 17, "speed_km_per_s": 2.4, "lifetime_ps": 93, "percent_of_heat": 4.0}], "heat_capacity_weighted_anharmonic_linewidth_percent_of_frequency": 2.3, "cubic_forces_at_classical_thermal_displacements_percent_of_harmonic": 25, "four_phonon_percent_of_heat_carrying_phonons_scattering": 13, "tunnelling_percent_of_conductivity": 8}, "structure": {"cell": {"a": 10.78}, "sites": [["Ag", "4a", 0, 0, 0], ["In", "4c", 0.25, 0.25, 0.25], ["Cr", "16e", 0.6292, 0.6292, 0.6292], ["Se", "16e", 0.389, 0.389, 0.389], ["Se", "16e", 0.8613, 0.8613, 0.8613]], "relaxed_in": "r²SCAN", "starting_structure": "a calculated one from the Materials Project"}, "ground_state": {"method": "r²SCAN", "program": "dft", "energy_above_hull_meV_per_atom": 0, "magnetic_order": "ferromagnetic"}, "notes_on_the_results": {"notes": ["The force constants were fitted to the forces in 56 randomly displaced supercells, without the long-range forces of Born charges, which couldn't be calculated.", "The conductivity would be 14% higher without four-phonon scattering, and 1% lower in the relaxation-time approximation.", "Our own correction for the longest sound waves, which phono3py's mesh samples poorly, gives 15% of the conductivity.", "The grains' walls are taken to scatter every phonon. The conductivity in grains includes 0.20 W/(m K) of tunnelling, which was calculated again with the walls' scattering added to the modes' widths.", "Tunnelling isn't calculated again for the mean values without four-phonon scattering and with one isotope of each element, but is held at 0.21 W/(m K).", "By the fitted force constants, the lowest optical mode at Γ is 76 cm⁻¹, with 70% of its kinetic energy on Ag and 24% on Se (14% on Se2 and 11% on Se1); and the lowest mode of the waves that double the cell, at L, is 43 cm⁻¹, moving the atoms mostly across the wavevector, with 58% of its kinetic energy on Se (33% on Se2 and 25% on Se1), 19% on Cr and 17% on Ag. A mode can be low because its atoms are heavy, so these shares needn't show which atom is held most loosely.", "A separate calculation of its harmonic spectrum, by frozen waves, found no imaginary mode at its own wavevectors.", "The remaining notes are on the crystal's structure and ground state.", "The gap depends on the magnetic order: on the k-points of the final runs in r²SCAN, an order with opposed spins at +6.9 meV per Cr has a gap about 0.5 eV wider than the given order's.", "Without a U, the gap in r²SCAN of a compound with moments on an open d shell can be several times too narrow."]}, "run_times": {"this_property": ["Drawing of randomly displaced supercells: 1 s on 4 vCPUs (AMD EPYC).", "r²SCAN single point, 60 runs (spin-polarised): from 62 s (42 atoms, 24 k-points) to 2.7 min (56 atoms, 24 k-points) on 16 vCPUs (AMD EPYC), summing to 1.7 h.", "PBEsol+U single point, 13 runs (14 atoms, spin-polarised): from 5 s (16 k-points, light settings) to 54 s (3×3×3 k-mesh) on 4 vCPUs, summing to 4.9 min.", "PBEsol+U search for the lowest filling of the orbitals, 2 runs (14 atoms, 2×2×2 k-mesh, spin-polarised, light settings): 4 to 8 s each on 4 vCPUs.", "PBEsol+U relaxation, 2 runs (14 atoms, spin-polarised): 18 s (5×5×5 k-mesh, 2 steps) and 21 s (4×4×4 k-mesh, 5 steps) on 4 vCPUs (Intel Xeon 6975P-C).", "PBEsol+U single point with band energies, 3 runs (14 atoms, 7×7×7 k-mesh, spin-polarised): from 39 s (bands at 2 k-points) to 2.7 min (bands at 48 k-points) on 4 vCPUs (Intel Xeon), summing to 4.1 min.", "phono3py and FourPhonon, phonon Boltzmann transport with three-phonon scattering and randomly sampled four-phonon processes, after a fit of force constants to given forces (14 atoms, 729 three-phonon q-points): 90 s on 16 vCPUs (AMD EPYC).", "Together these used 29 vCPU-hours."]}}